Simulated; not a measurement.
{"stack_from_the_bottom_up": "Cu(111) | 2 atomic planes of Ru(0001) | Cu(111)", "subject": "The electrical resistance and the adhesion of a thin crystalline layer between two conductors, as at the floor of a via in a chip's wiring.", "series": ["Conductors on both sides of 2 atomic planes of Ru(0001) (what changes is the conductor, and with it the match of the lattices)", "Films of Ru(0001) between two crystals of Cu(111) (what changes is the film's thickness)"], "method": {"structure": "Plane-wave PAW r²SCAN in our DFT code, at 0 K, with a smooth cutoff centred on 450 eV and no spin–orbit coupling. The slab has 154 atoms and 73 Å², with vacuum beyond it and a dipole correction. Its crystals share one plane lattice, at which each bulk was relaxed along the normal. Each lead's outer planes keep that bulk's spacing, and the upper ones move as one block. The rest was relaxed with 12 k-points in the plane and 0.2 eV of Gaussian smearing, without spin.", "search": "The learned potentials PET-MAD-XS and PET-MAD proposed forms, in 360 relaxations and short anneals. Those varied each crystal's translation and twin, and the number of each lead's atoms at its face (by whole formula units), which come from or go to its bulk. 2 of 2 independent searches ended within 0.01 J/m² of PET-MAD's lowest. r²SCAN relaxed 7 forms, and the lowest that kept both leads' crystals whole is given. The faces, their terminations and orientation, and the repeat were chosen, and not searched. The interfaces were kept sharp, so mixing and reaction weren't tried.", "resistance": "Landauer transmission at zero bias between two semi-infinite perfect crystals, from plane-wave PAW DFT in our DFT code, in r²SCAN, PBEsol and LAK (the meta-GGA of Lebeda, Aschebrock and Kümmel), all on one structure. The junction's potential comes from a slab of 284 atoms, with about 15 Å or more of each crystal, k-points that span 38 Å or more, a Gaussian smearing of 0.1 eV and no search for lower electronic states. Each crystal's potential comes from a bulk run of its own. The plane waves fade out smoothly around 450 eV in r²SCAN, 360 eV in PBEsol and 570 eV in LAK. The conductance per area, G, is averaged over the electrons' energies at 300 K, with the atoms at rest, and is summed over 74 inequivalent k-points in r²SCAN, on a fixed mesh of 12×12. With G₁ and G₂ the perfect crystals' ballistic conductances, the specific resistance is 1/G − (1/G₁ + 1/G₂)/2, a formula that takes the arriving electrons' directions to be randomised. 1 fΩ m² is 10⁻¹⁵ Ω m².", "adhesion": "The work of adhesion parts two materials. A bare lead is left with a perfect, pure face, for which any atoms come from or go to its bulk, and a film stays on its other side. The stack has the same layers from both ends, so only its upper side was parted. Each half keeps the stack's plane lattice, and was shaken and relaxed by r²SCAN, with no search for reconstructions. The energies are single points with 24 k-points and 0.15 eV of smearing, extrapolated to none, each with a search for lower electronic states, which tries other magnetic orders in r²SCAN only. PBEsol and RPBE use r²SCAN's structures, scaled evenly to their own mean volume of the two leads."}, "checks_and_errors": {"resistance": "This method missed its lab check. On sharp joins of 27 pairs of elemental metals, the main method differed from the resistances measured in cold, mostly sputtered multilayers by a factor of 1.8 on average, with 16 too high, and several off by over threefold. A magnet counted by a quarter of the sum of its two spins' resistances. Without the 4 pairs that mix most in those samples the mean factor was 1.6. Where two pairs' measurements differ by over 75%, it ordered them rightly 83% of the time. Through a layer of h-BN it was many orders of magnitude under the one measurement, whose transferred sheet may not have been in clean contact. We found no usable measurement for a conducting liner, a residue or a compound's join. As a second code, SIESTA with TBtrans repeated 88 of our smaller junctions in PBEsol, on the same structures and by the same formula. Of those, 53 had a liner or residue, and 81 were drawn at random. It gave no result on 2 more. It hadn't finished 2 more. Our DFT code's whole resistance differed from SIESTA's by a median 1.9%, and by at most 17%.", "adhesion": "Works of adhesion missed our lab check, on 12 similar pairs, nearly all with Cu. Clean cells at 0 K differed from the measurements, most of which were made hot, by 99% of their size on average (10 too high).", "our_tests_of_these_stacks": "In 12 stacks, longer leads with refined k-points moved the resistance by under 4%, but by 9% through graphene. In eight, denser k-points moved the work by under 1%. Relaxing 4 Å more of each lead moved the work by up to 3%, and the resistance by up to 4% in six joins and by 5, 9 and 21% through three crystalline films. In 11 such stacks drawn at random, a search of twice the effort from another seed found a form over 0.01 J/m² lower once, by 0.08 J/m². The match matters more: Mo(001) | TiN(001) | Mo(001) had about three times the resistance and twice the adhesion with Mo[100] along TiN[110], atom for atom, as with their cube axes aligned, at 8:9 cells.", "limits": "The film has no vacancies or grain boundaries, and its atoms are at rest, so it lacks a real film's own resistivity, and its resistance needn't rise with its thickness. A real liner is often amorphous, off its formula or oxidised. A small repeat has no widely spaced misfit dislocations, and fixes the crystals' orientation and strain."}, "layers_in_r²SCAN": {"lower Cu": {"crystal": "fcc", "surface_cells": 13, "principal_strains_in_the_plane_percent": [0.9, 0.9], "strain_along_the_normal_percent": -0.7}, "Ru": {"crystal": "hcp", "surface_cells": 12, "principal_strains_in_the_plane_percent": [-1.8, -1.8], "height_from_its_lowest_atom_to_its_highest_A": 2.12, "mean_and_largest_distance_of_an_atom_from_its_crystal's_site_A": [0.07, 0.1], "least_angle_between_its_closest_rows_and_those_of_the_crystal_below_deg": 16}, "upper Cu": {"crystal": "fcc", "surface_cells": 13, "principal_strains_in_the_plane_percent": [0.9, 0.9], "strain_along_the_normal_percent": -0.7, "least_angle_between_its_closest_rows_and_those_of_the_crystal_below_deg": 16, "orientation": "the lower lead's"}, "atoms_added_to_the_lower_and_the_upper_lead's_perfect_face": [0, 0]}, "resistance": {"by_method": {"r²SCAN": {"specific_resistance_fOhm_m2": 0.474, "conductance_per_fOhm_m2": 0.7282, "perfect_crystal's_ballistic_conductance_per_fOhm_m2": 1.11, "percent_of_channels_reflected": 34.5, "change_in_the_resistance_on_every_other_k_point_percent": 0.4}, "PBEsol": {"specific_resistance_fOhm_m2": 0.491, "conductance_per_fOhm_m2": 0.7188, "perfect_crystal's_ballistic_conductance_per_fOhm_m2": 1.11, "percent_of_channels_reflected": 35.3, "change_in_the_resistance_on_every_other_k_point_percent": 0.7}, "LAK": {"specific_resistance_fOhm_m2": 0.463, "conductance_per_fOhm_m2": 0.7347, "perfect_crystal's_ballistic_conductance_per_fOhm_m2": 1.11, "percent_of_channels_reflected": 34.0, "change_in_the_resistance_on_every_other_k_point_percent": -0.4}}, "range_across_methods_as_percent_of_their_mean": 5.8, "what_it_adds_to_a_via_of_10_by_10_nm_in_r²SCAN_ohm": 4.74}, "adhesion": {"Ru | upper Cu": {"work_of_adhesion_J_m2": {"r²SCAN": 3.32, "PBEsol": 3.57, "RPBE": 2.56}, "work_functions_of_the_parted_faces_in_r²SCAN_eV": {"lower half": 4.83, "upper half": 4.81}}}, "other_low_forms": [{"upper_lead's_orientation": "turned by 180° about the normal from the given form's", "r²SCAN_energy_over_the_given_form_J_m2": 0.028, "r²SCAN_specific_resistance_fOhm_m2": 0.523}], "bonds_and_charges_in_r²SCAN": {"lower Cu | Ru": {"spacing_of_the_two_first_layers_A": 2.29, "their_ranges_of_heights_A": [0.2, 0.06], "pairs_of_the_two_materials": {"Cu-Ru": {"shortest_A": 2.47, "within_3.32_A": {"per_nm2": 50.5, "mean_A": 2.79}}}, "atoms_at_the_interface": {"lower Cu": {"Cu": {"atoms": 13, "mean_bader_charge_e": 0.0}}, "Ru": {"Ru": {"atoms": 12, "mean_bader_charge_e": -0.01}}}}, "Ru | upper Cu": {"spacing_of_the_two_first_layers_A": 2.29, "their_ranges_of_heights_A": [0.07, 0.21], "pairs_of_the_two_materials": {"Ru-Cu": {"shortest_A": 2.47, "within_3.32_A": {"per_nm2": 51.8, "mean_A": 2.8}}}, "atoms_at_the_interface": {"Ru": {"Ru": {"atoms": 12, "mean_bader_charge_e": -0.01}}, "upper Cu": {"Cu": {"atoms": 13, "mean_bader_charge_e": 0.0}}}}, "the leads' deeper relaxed planes": {"lower Cu": {"Cu": {"atoms": 26, "mean_bader_charge_e": 0.0}}, "upper Cu": {"Cu": {"atoms": 26, "mean_bader_charge_e": 0.0}}}, "net_bader_charge_e_per_nm2": {"lower Cu": 0.1, "Ru": -0.2, "upper Cu": 0.1}}, "structure": {"about": "The relaxed slab. Its first 26 atoms and its next 26 are perfect crystal, which the lower and the upper lead continue.", "cell_A": [[9.2, 0.0, 0.0], [-4.6, 7.9674, 0.0], [0.0, 0.0, 37.0]], "atoms_A": [["Cu", 4.954, 4.086, 8.551], ["Cu", 4.246, 6.537, 8.551], ["Cu", 8.138, 1.021, 8.551], ["Cu", -1.769, 3.473, 8.551], ["Cu", -2.477, 5.924, 8.551], ["Cu", 1.415, 0.409, 8.551], ["Cu", 0.708, 2.86, 8.551], ["Cu", 0.0, 5.312, 8.551], ["Cu", -0.708, 7.763, 8.551], ["Cu", 3.185, 2.247, 8.551], ["Cu", 2.477, 4.699, 8.551], ["Cu", 1.769, 7.15, 8.551], ["Cu", 5.662, 1.634, 8.551], ["Cu", 3.892, 5.107, 6.5], ["Cu", 3.185, 7.559, 6.5], ["Cu", 7.077, 2.043, 6.5], ["Cu", 6.369, 4.494, 6.5], ["Cu", -3.538, 6.946, 6.5], ["Cu", 0.354, 1.43, 6.5], ["Cu", -0.354, 3.882, 6.5], ["Cu", -1.062, 6.333, 6.5], ["Cu", 2.831, 0.817, 6.5], ["Cu", 2.123, 3.269, 6.5], ["Cu", 1.415, 5.72, 6.5], ["Cu", 5.308, 0.204, 6.5], ["Cu", 4.6, 2.656, 6.5], ["Cu", 1.823, 1.807, 27.474], ["Cu", 1.116, 4.258, 27.474], ["Cu", 0.408, 6.71, 27.474], ["Cu", 4.3, 1.194, 27.474], ["Cu", 3.593, 3.645, 27.474], ["Cu", 2.885, 6.097, 27.474], ["Cu", 6.777, 0.581, 27.474], ["Cu", 6.069, 3.032, 27.474], ["Cu", 5.362, 5.484, 27.474], ["Cu", -4.546, 7.936, 27.474], ["Cu", -0.654, 2.42, 27.474], ["Cu", -1.361, 4.871, 27.474], ["Cu", -2.069, 7.323, 27.474], ["Cu", 2.885, 0.785, 29.525], ["Cu", 2.177, 3.237, 29.525], ["Cu", 1.469, 5.688, 29.525], ["Cu", 5.362, 0.172, 29.525], ["Cu", 4.654, 2.624, 29.525], ["Cu", 3.946, 5.075, 29.525], ["Cu", 3.239, 7.527, 29.525], ["Cu", 7.131, 2.011, 29.525], ["Cu", 6.423, 4.463, 29.525], ["Cu", -3.484, 6.914, 29.525], ["Cu", 0.408, 1.398, 29.525], ["Cu", -0.3, 3.85, 29.525], ["Cu", -1.007, 6.301, 29.525], ["Cu", 8.17, 1.021, 14.726], ["Cu", -1.633, 3.473, 14.624], ["Cu", -2.556, 5.839, 14.58], ["Cu", 1.306, 0.373, 14.719], ["Cu", 0.769, 2.97, 14.734], ["Cu", -0.015, 5.46, 14.628], ["Cu", -0.881, 7.786, 14.694], ["Cu", 3.156, 2.229, 14.78], ["Cu", 2.506, 4.716, 14.742], ["Cu", 1.735, 7.203, 14.727], ["Cu", 5.688, 1.588, 14.725], ["Cu", 5.033, 3.937, 14.711], ["Cu", 4.209, 6.436, 14.708], ["Cu", 7.067, 2.019, 12.648], ["Cu", 6.368, 4.447, 12.594], ["Cu", -3.573, 6.954, 12.624], ["Cu", 0.338, 1.465, 12.666], ["Cu", -0.322, 3.909, 12.61], ["Cu", -1.092, 6.346, 12.596], ["Cu", 2.782, 0.829, 12.65], ["Cu", 2.141, 3.277, 12.665], ["Cu", 1.448, 5.729, 12.646], ["Cu", 5.275, 0.182, 12.664], ["Cu", 4.586, 2.609, 12.659], ["Cu", 3.916, 5.074, 12.657], ["Cu", 3.181, 7.558, 12.672], ["Cu", 6.003, 3.04, 10.586], ["Cu", 5.307, 5.511, 10.587], ["Cu", -0.012, 0.011, 10.598], ["Cu", -0.719, 2.451, 10.595], ["Cu", -1.418, 4.896, 10.576], ["Cu", -2.137, 7.359, 10.583], ["Cu", 1.758, 1.844, 10.6], ["Cu", 1.075, 4.288, 10.59], ["Cu", 0.357, 6.729, 10.592], ["Cu", 4.233, 1.208, 10.6], ["Cu", 3.542, 3.665, 10.6], ["Cu", 2.845, 6.123, 10.601], ["Cu", 6.712, 0.597, 10.604], ["Ru", 2.313, 6.128, 16.973], ["Ru", 4.586, 4.868, 17.001], ["Ru", 6.86, 3.475, 17.004], ["Ru", -0.029, 2.103, 16.983], ["Ru", 2.355, 0.816, 16.999], ["Ru", 0.077, 7.435, 16.983], ["Ru", -0.011, 4.743, 17.006], ["Ru", 2.29, 3.458, 17.01], ["Ru", 4.614, 2.165, 17.0], ["Ru", 6.907, 0.805, 16.956], ["Ru", 4.618, 7.484, 16.968], ["Ru", -2.261, 6.156, 17.015], ["Ru", 0.806, 6.06, 19.021], ["Ru", 3.081, 4.787, 19.05], ["Ru", 5.32, 3.497, 19.05], ["Ru", 7.619, 2.145, 19.024], ["Ru", 0.802, 0.854, 19.036], ["Ru", -1.471, 7.476, 19.026], ["Ru", -1.551, 4.79, 19.006], ["Ru", 0.762, 3.438, 19.047], ["Ru", 3.082, 2.156, 19.072], ["Ru", 5.371, 0.801, 19.032], ["Ru", 3.091, 7.458, 19.012], ["Ru", 5.403, 6.191, 19.023], ["Cu", -1.284, 4.91, 21.46], ["Cu", -2.203, 7.275, 21.391], ["Cu", 1.811, 1.804, 21.299], ["Cu", 1.164, 4.385, 21.334], ["Cu", 0.313, 6.857, 21.338], ["Cu", 4.253, 1.236, 21.303], ["Cu", 3.613, 3.613, 21.29], ["Cu", 2.85, 6.127, 21.278], ["Cu", 6.806, 0.615, 21.25], ["Cu", 6.224, 2.993, 21.335], ["Cu", 5.368, 5.329, 21.365], ["Cu", 4.613, 7.847, 21.272], ["Cu", -0.522, 2.458, 21.307], ["Cu", -0.258, 3.84, 23.414], ["Cu", -1.009, 6.337, 23.435], ["Cu", 2.891, 0.793, 23.373], ["Cu", 2.184, 3.234, 23.354], ["Cu", 1.452, 5.73, 23.378], ["Cu", 5.377, 0.225, 23.37], ["Cu", 4.677, 2.646, 23.356], ["Cu", 3.911, 5.072, 23.366], ["Cu", 3.227, 7.53, 23.356], ["Cu", 7.182, 2.007, 23.376], ["Cu", 6.44, 4.45, 23.424], ["Cu", -3.521, 6.883, 23.405], ["Cu", 0.428, 1.364, 23.359], ["Cu", 0.776, 2.816, 25.43], ["Cu", 0.057, 5.285, 25.442], ["Cu", -0.64, 7.754, 25.439], ["Cu", 3.248, 2.226, 25.42], ["Cu", 2.519, 4.671, 25.423], ["Cu", 1.822, 7.134, 25.426], ["Cu", 5.728, 1.624, 25.424], ["Cu", 5.0, 4.067, 25.43], ["Cu", 4.286, 6.507, 25.432], ["Cu", 8.205, 0.987, 25.425], ["Cu", -1.703, 3.442, 25.441], ["Cu", -2.423, 5.899, 25.448], ["Cu", 1.48, 0.374, 25.428]]}, "run_times": ["r²SCAN relaxation of a bulk crystal, in our DFT code, 2 runs (1 to 2 atoms): 5 to 7 s each on 8 vCPUs (AMD EPYC).", "r²SCAN relaxation of the bulk crystals on their common plane lattice, in our DFT code (1 atoms): 26 s on 8 vCPUs (AMD EPYC).", "search for the stack's forms with the learned potentials PET-MAD-XS and PET-MAD, 2 runs (154 atoms): 539 to 851 s each on 16 vCPUs (AMD EPYC, Intel Xeon).", "r²SCAN relaxation of the stack, in our DFT code, 7 runs (152 to 154 atoms): 26 to 36 s each on one H200.", "r²SCAN single point of a strained bulk crystal, in our DFT code (1 atoms): 22 s on 8 vCPUs (AMD EPYC).", "r²SCAN single point, in our DFT code, 4 runs (65 to 154 atoms): 35 to 87 s each on one H200.", "r²SCAN relaxation of one of the parted halves, in our DFT code, 2 runs (65 to 89 atoms): 11 to 18 s each on one H200.", "PBEsol relaxation of a bulk crystal, in our DFT code (1 atoms): 5 s on 8 vCPUs (AMD EPYC).", "PBEsol single point, in our DFT code, 3 runs (65 to 154 atoms): 22 to 37 s each on one H200.", "RPBE relaxation of a bulk crystal, in our DFT code (1 atoms): 5 s on 8 vCPUs (AMD EPYC).", "RPBE single point, in our DFT code, 3 runs (65 to 154 atoms): 17 to 40 s each on one H200.", "r²SCAN transmission in our DFT code, 2 runs (284 atoms): 122 to 123 s each on one H200.", "PBEsol transmission in our DFT code (284 atoms): 103 s on one H200.", "LAK transmission in our DFT code (284 atoms): 225 s on one H200."]}